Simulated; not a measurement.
{"material": "amorphous Sc₀.₇Ga₀.₃O₁.₅ on Si", "family": "amorphous insulators on silicon, germanium and other cubic channels", "design": {"channel": "Si", "host": "Sc", "guest": "Ga", "share": 0.3, "nitrogen": 0}, "what": "one cell of amorphous Sc₀.₇Ga₀.₃O₁.₅", "formula": "Ga13Sc31O66", "method": "Quenched from the melt with the learned potential PET-MAD, which also gave the vibrations, and relaxed with its cell in r²SCAN (our DFT code). The gap with vibrations is from one snapshot, so its difference from the gap at rest is noisy. A gap is at Γ. It passes over one filled level for every 20 anions, and up to as many empty ones that are spread over fewer than ten atoms. Our DFT code is version 0.2.0, and VASP is version 6.6.1, in our patched build r10. PET-MAD gives forces in two ways, as the gradient of its energy and by a quicker direct prediction, which needn't agree with it. This cell was quenched with the gradient, and the glasses in the method's own check against measurements with the direct forces. The optical permittivity is from r²SCAN in VASP.", "check_against_measurements": {"summary": "This method failed its check, against internal photoemission from one group on 12 channels and photoemission from seven groups on silicon. Between channels, a change in the insulator's conduction edge over the channel's valence edge was 0.68 eV off (root mean square), where 0.5 was allowed and predicting no change gives 0.70. A change of insulator was 0.69 eV off for electrons, against 0.64, and 0.87 for holes, against 0.92. Without silica, both were about twice as far off as predicting no change. Against internal photoemission, the conduction edges of insulators other than silica lay 0.5 eV too low on silicon, on average, and 0.5 eV too high on germanium. Barriers for holes were 0.7 eV too high on average, and Al₂O₃'s and HfO₂'s on silicon 0.9 to 2.3 eV too high. Nine of the alloy channels weren't compared, SiGe among them. The channel's gap, which the barrier for electrons subtracts, is unchecked, as are the density, the permittivity and the bonds.", "properties": {}}, "caveats": ["By our own rule, a cell is partly crystallised if its cations' strongest Bragg peak is over half a perfect crystal's. Glassy ones have 0.15 to 0.4 of it, and some lie between.", "The hybrid's gaps of these glasses can miss those of real films by about 2 eV either way. Silica's is 9.9 eV against a measured 8.9 (Afanas'ev and Stesmans, 2000)."], "quench_ps": 14.7, "partly_crystallised": false, "density_g_cm3": 4.096, "optical_permittivity_zz": 3.932, "gap_ev": {"r2scan": 4.129, "hse06": 5.202, "dielectric_dependent_pbe0": 5.989, "dielectric_dependent_pbe0_with_vibrations": 5.747}, "cations": {"Ga": {"anions_around": 4.615, "median_bond_angstrom": 1.885}, "Sc": {"anions_around": 5.839, "median_bond_angstrom": 2.106}}, "largest_force_left_ev_angstrom": 0.043, "structure_from_learned_potential": {"lattice_angstrom": [[11.108, 0.0, 0.0], [0.0, 11.108, 0.0], [0.0, 0.0, 11.108]], "sites_fractional": [["Sc", 0.2475, 0.4486, 0.2906], ["O", 0.9925, 0.9771, 0.4237], ["O", 0.4655, 0.0089, 0.931], ["Sc", 0.9177, 0.548, 0.4134], ["Ga", 0.1446, 0.7371, 0.5599], ["Sc", 0.3623, 0.5023, 0.5298], ["O", 0.4767, 0.3318, 0.5611], ["Sc", 0.0353, 0.6312, 0.8759], ["Sc", 0.7394, 0.9378, 0.1013], ["O", 0.1872, 0.3219, 0.165], ["Ga", 0.8431, 0.2184, 0.6488], ["O", 0.319, 0.9666, 0.7071], ["Sc", 0.8875, 0.718, 0.6479], ["Ga", 0.8372, 0.0597, 0.3919], ["Sc", 0.3307, 0.2177, 0.5211], ["Ga", 0.4226, 0.8739, 0.6142], ["O", 0.9913, 0.2143, 0.5675], ["Sc", 0.5131, 0.0001, 0.34], ["Sc", 0.9233, 0.8307, 0.3501], ["O", 0.0331, 0.4249, 0.3398], ["O", 0.648, 0.3477, 0.3542], ["O", 0.7648, 0.0993, 0.5431], ["O", 0.6265, 0.51, 0.7684], ["Sc", 0.1729, 0.9753, 0.3584], ["O", 0.3675, 0.1419, 0.1435], ["O", 0.7649, 0.1315, 0.0878], ["Ga", 0.3051, 0.6276, 0.7505], ["O", 0.6244, 0.5525, 0.1136], ["O", 0.225, 0.6018, 0.6067], ["O", 0.0784, 0.7646, 0.7206], ["O", 0.7432, 0.5918, 0.3526], ["O", 0.819, 0.4321, 0.1624], ["O", 0.3711, 0.4649, 0.9933], ["Sc", 0.2811, 0.3808, 0.8524], ["Sc", 0.2866, 0.6227, 0.0135], ["Sc", 0.7244, 0.2523, 0.2263], ["O", 0.9481, 0.3458, 0.7448], ["O", 0.901, 0.2004, 0.3111], ["O", 0.5741, 0.7468, 0.9001], ["O", 0.876, 0.6221, 0.7977], ["Sc", 0.7137, 0.9256, 0.6044], ["O", 0.3388, 0.2295, 0.9384], ["O", 0.4383, 0.7131, 0.6722], ["O", 0.6676, 0.1096, 0.3318], ["Sc", 0.8982, 0.988, 0.8432], ["Sc", 0.805, 0.4651, 0.7267], ["O", 0.2958, 0.7446, 0.8695], ["O", 0.9429, 0.9625, 0.0219], ["Sc", 0.0617, 0.2535, 0.4113], ["O", 0.8578, 0.544, 0.5758], ["Ga", 0.0753, 0.6859, 0.1676], ["O", 0.3873, 0.4714, 0.7261], ["O", 0.6875, 0.7319, 0.6351], ["Ga", 0.5425, 0.377, 0.7095], ["O", 0.1122, 0.0615, 0.1818], ["O", 0.8514, 0.8894, 0.704], ["Sc", 0.3684, 0.7567, 0.3256], ["O", 0.1235, 0.2805, 0.8858], ["O", 0.9834, 0.2538, 0.0594], ["O", 0.471, 0.1134, 0.4705], ["O", 0.5587, 0.9479, 0.6999], ["O", 0.7144, 0.979, 0.9184], ["O", 0.9367, 0.6497, 0.2457], ["Ga", 0.702, 0.4291, 0.0354], ["O", 0.9872, 0.4932, 0.9874], ["O", 0.2748, 0.2239, 0.698], ["O", 0.5277, 0.5591, 0.4793], ["O", 0.5615, 0.922, 0.1527], ["O", 0.2491, 0.3671, 0.4567], ["Sc", 0.6323, 0.7068, 0.4541], ["Sc", 0.4216, 0.3121, 0.0946], ["Sc", 0.1918, 0.1817, 0.0548], ["Sc", 0.0196, 0.4126, 0.1486], ["O", 0.1895, 0.541, 0.8561], ["O", 0.0692, 0.0323, 0.7904], ["Ga", 0.7796, 0.6088, 0.1886], ["Sc", 0.4029, 0.1227, 0.8058], ["O", 0.301, 0.5998, 0.3746], ["Ga", 0.5828, 0.6688, 0.7502], ["O", 0.3708, 0.7456, 0.1219], ["Ga", 0.5754, 0.9079, 0.8624], ["O", 0.7666, 0.8475, 0.4468], ["O", 0.8279, 0.1455, 0.7993], ["O", 0.2217, 0.9724, 0.9894], ["Ga", 0.9615, 0.3429, 0.9128], ["Sc", 0.5566, 0.731, 0.1063], ["O", 0.5491, 0.2348, 0.8031], ["Sc", 0.0956, 0.1966, 0.7256], ["O", 0.0984, 0.8336, 0.2381], ["O", 0.7774, 0.359, 0.9079], ["Sc", 0.5604, 0.5009, 0.3109], ["O", 0.4185, 0.4099, 0.248], ["O", 0.8485, 0.9644, 0.2452], ["O", 0.6044, 0.297, 0.0754], ["O", 0.169, 0.5559, 0.1521], ["Sc", 0.3841, 0.9721, 0.0947], ["O", 0.5028, 0.857, 0.4644], ["O", 0.7145, 0.3238, 0.6274], ["O", 0.7452, 0.7573, 0.1193], ["Sc", 0.9381, 0.1057, 0.1497], ["Sc", 0.6174, 0.231, 0.4851], ["Ga", 0.0936, 0.9148, 0.0811], ["O", 0.0839, 0.7484, 0.0116], ["O", 0.9972, 0.7095, 0.4811], ["O", 0.3466, 0.9392, 0.2817], ["Sc", 0.197, 0.893, 0.8153], ["O", 0.244, 0.8405, 0.4782], ["O", 0.5375, 0.6959, 0.2865], ["O", 0.1961, 0.135, 0.4307], ["Sc", 0.6911, 0.1811, 0.9221]]}, "structure_after_r2scan": {"lattice_angstrom": [[11.139, 0.032, -0.1], [0.032, 11.049, 0.029], [-0.1, 0.029, 11.055]], "sites_fractional": [["Sc", 0.2499, 0.4468, 0.292], ["O", 0.9947, 0.9781, 0.4218], ["O", 0.4622, 0.0015, 0.9302], ["Sc", 0.9196, 0.5467, 0.4125], ["Ga", 0.1453, 0.7381, 0.563], ["Sc", 0.3658, 0.508, 0.531], ["O", 0.4763, 0.3366, 0.5616], ["Sc", 0.036, 0.6317, 0.874], ["Sc", 0.7374, 0.9354, 0.0991], ["O", 0.1943, 0.3151, 0.1624], ["Ga", 0.8427, 0.2212, 0.6507], ["O", 0.3157, 0.9675, 0.7075], ["Sc", 0.8842, 0.7246, 0.6422], ["Ga", 0.8357, 0.0583, 0.3945], ["Sc", 0.3312, 0.2217, 0.5252], ["Ga", 0.412, 0.8733, 0.6038], ["O", 0.9895, 0.2142, 0.5677], ["Sc", 0.5008, 0.0269, 0.3201], ["Sc", 0.925, 0.8296, 0.3489], ["O", 0.0344, 0.4214, 0.3373], ["O", 0.6541, 0.3497, 0.3553], ["O", 0.765, 0.1018, 0.5446], ["O", 0.6257, 0.5117, 0.7686], ["Sc", 0.1746, 0.9748, 0.36], ["O", 0.428, 0.1262, 0.1763], ["O", 0.7659, 0.1311, 0.0864], ["Ga", 0.3047, 0.626, 0.7522], ["O", 0.6255, 0.5509, 0.1132], ["O", 0.2223, 0.5994, 0.6081], ["O", 0.0779, 0.7688, 0.7211], ["O", 0.7464, 0.5936, 0.3502], ["O", 0.8221, 0.4306, 0.1599], ["O", 0.3701, 0.4595, 0.0001], ["Sc", 0.2842, 0.3789, 0.8581], ["Sc", 0.2863, 0.6199, 0.0157], ["Sc", 0.724, 0.2524, 0.226], ["O", 0.9439, 0.3491, 0.7421], ["O", 0.9007, 0.1986, 0.3114], ["O", 0.5727, 0.7458, 0.8969], ["O", 0.8777, 0.6261, 0.7928], ["Sc", 0.7045, 0.9286, 0.6012], ["O", 0.3323, 0.2176, 0.9551], ["O", 0.4325, 0.7115, 0.6678], ["O", 0.6689, 0.111, 0.3327], ["Sc", 0.8969, 0.9879, 0.8431], ["Sc", 0.8019, 0.471, 0.723], ["O", 0.2954, 0.7433, 0.8704], ["O", 0.9436, 0.9612, 0.0233], ["Sc", 0.0599, 0.2498, 0.4112], ["O", 0.8526, 0.5486, 0.5715], ["Ga", 0.0764, 0.6852, 0.1684], ["O", 0.3873, 0.4703, 0.7313], ["O", 0.6834, 0.7349, 0.6345], ["Ga", 0.542, 0.3773, 0.7121], ["O", 0.1127, 0.0636, 0.1815], ["O", 0.8455, 0.894, 0.7029], ["Sc", 0.377, 0.7584, 0.3252], ["O", 0.1206, 0.2854, 0.8841], ["O", 0.9846, 0.2508, 0.0568], ["O", 0.4699, 0.1198, 0.4694], ["O", 0.5516, 0.9496, 0.6957], ["O", 0.7114, 0.9802, 0.9159], ["O", 0.9392, 0.6477, 0.2449], ["Ga", 0.7001, 0.4291, 0.033], ["O", 0.9867, 0.4932, 0.9851], ["O", 0.2748, 0.2256, 0.704], ["O", 0.5308, 0.5632, 0.4798], ["O", 0.5633, 0.913, 0.1483], ["O", 0.2503, 0.3708, 0.4596], ["Sc", 0.6346, 0.7109, 0.4494], ["Sc", 0.4219, 0.3008, 0.106], ["Sc", 0.1712, 0.1851, 0.0424], ["Sc", 0.0204, 0.4119, 0.1472], ["O", 0.1908, 0.5389, 0.8578], ["O", 0.0682, 0.0357, 0.7947], ["Ga", 0.7819, 0.6069, 0.1862], ["Sc", 0.3984, 0.1192, 0.8094], ["O", 0.3036, 0.6015, 0.3726], ["Ga", 0.5786, 0.67, 0.7455], ["O", 0.3728, 0.7476, 0.1186], ["Ga", 0.5739, 0.9069, 0.8572], ["O", 0.7755, 0.8449, 0.4529], ["O", 0.829, 0.1483, 0.8022], ["O", 0.2214, 0.9745, 0.9918], ["Ga", 0.9555, 0.3439, 0.9103], ["Sc", 0.5586, 0.729, 0.1008], ["O", 0.5421, 0.2347, 0.8072], ["Sc", 0.0952, 0.1981, 0.7248], ["O", 0.0969, 0.8332, 0.2397], ["O", 0.7762, 0.3596, 0.9069], ["Sc", 0.5622, 0.5016, 0.3121], ["O", 0.4204, 0.4054, 0.2545], ["O", 0.8448, 0.9627, 0.2463], ["O", 0.6048, 0.298, 0.0739], ["O", 0.1683, 0.5531, 0.152], ["Sc", 0.3868, 0.9643, 0.093], ["O", 0.503, 0.8579, 0.459], ["O", 0.7107, 0.3241, 0.6303], ["O", 0.7487, 0.7545, 0.1132], ["Sc", 0.9358, 0.1015, 0.1529], ["Sc", 0.6168, 0.2336, 0.486], ["Ga", 0.0957, 0.9149, 0.0826], ["O", 0.0876, 0.7478, 0.0117], ["O", 0.0005, 0.7091, 0.481], ["O", 0.3373, 0.9344, 0.2769], ["Sc", 0.1967, 0.8935, 0.816], ["O", 0.251, 0.8427, 0.4894], ["O", 0.5407, 0.693, 0.2826], ["O", 0.1976, 0.1354, 0.4327], ["Sc", 0.6908, 0.1816, 0.9216]]}, "run_times": ["r²SCAN and HSE06 on the channel's crystal in our DFT code (8 atoms): 26 s on 16 vCPUs (Intel Xeon).", "melt and quench of the insulator on the channel with PET-MAD, 10 runs (229 atoms): 503 to 1,464 s each on 16 vCPUs (AMD EPYC, Intel Xeon).", "r²SCAN relaxation of the stack in our DFT code, 10 runs (229 atoms): 102 to 337 s each on 16 vCPUs (AMD EPYC, Intel Xeon).", "melt, quench and vibrations of the glass with PET-MAD, on its energy's gradient, 6 runs (110 atoms): 4,168 to 4,472 s each on 4 vCPUs (AMD EPYC).", "r²SCAN relaxation of the glass in our DFT code, 6 runs (110 atoms): 102 to 1,292 s each on 16 vCPUs (AMD EPYC, Intel Xeon).", "levels of the glass in our DFT code, once with HSE06 and twice with dielectric-dependent PBE0, 6 runs (110 atoms): 238 to 646 s each on 16 vCPUs (AMD EPYC, Intel Xeon)."]}